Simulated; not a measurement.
{"formula": "TiAl", "space_group": "P4/mmm", "property": "the elastic constants, and the bulk, shear and Young's moduli", "method": {"name": "small strains, starting from the crystal as relaxed in PBE+D3", "program": "our DFT code", "run_in": "PBE+D3", "as_run": ["Our DFT code strained the relaxed crystal, in PBE+D3."], "in_general": "The cell is strained slightly along each independent direction, its atoms are relaxed, and the elastic constants are read from the stresses, in the ground state's own method and magnetic order. The moduli are Hill's means for a dense polycrystal at 0 K. They say how a perfect crystal gives at first, and nothing of when it yields or breaks. Our DFT code, VASP or ABINIT gives the forces and stresses, and our own scripts fit the constants to them. Outside our DFT code they also relax the atoms, and they correct VASP's stress for its cutoff."}, "notes": ["Our DFT code strained the relaxed crystal, in PBE+D3."], "structure": {"cell": {"a": 2.783, "c": 4.012}, "sites": [["Ti", "1a", 0, 0, 0], ["Al", "1d", 0.5, 0.5, 0.5]], "relaxed_in": "PBE+D3", "starting_structure": "a calculated one from the Materials Project"}, "values": {"bulk_modulus_in_GPa": 124, "shear_modulus_in_GPa": 76, "Young's_modulus_in_GPa": 189}, "notes_on_the_results": {"notes": ["Elastic constants in GPa (atoms relaxed under strains of about 2%, x along a and y in the plane of a and b): C₁₁ = 219, C₁₂ = 61.0, C₁₃ = 94.0, C₃₃ = 181, C₄₄ = 127, C₆₆ = 43.0.", "A polycrystal, by Hill's mean: bulk modulus 124 GPa, shear modulus 75.8 GPa, Young's modulus 189 GPa, Poisson's ratio 0.25."]}, "run_times": {"this_calculation": ["Our DFT code, PBE+D3 relaxation in a fixed cell for the elastic constants, 4 runs (2 atoms, 16,820 k-points, 1 step): 5 to 9 s each on 16 vCPUs, summing to 26 s."]}}